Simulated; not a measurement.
{"material": "amorphous Fe₅₁Ge₄₉", "nominal_atomic_percent": {"Fe": 51.0, "Ge": 49.0}, "how_its_cells_were_made": "The learned potential PET-OMat-S 1.0 cooled 4 melts of about 100 atoms (starting temperature 1100 K) at 8.5 to 9 K/ps, with its pressure corrected to DFT's, to 45% of their starting temperature, and then to 300 K in a few ps. VASP, in r²SCAN at one k-point, with collinear spin from a ferromagnetic start, then relaxed each glass's atoms and volume at 0 K. So fast a quench leaves more disorder than a real glass has, and the composition may really crystallise or unmix.", "cell": "Number 2 of 4. One cell's values scatter about the glass's.", "atoms_in_the_cell": {"Fe": 51, "Ge": 49}, "structure": {"method": "A learned potential's quench, relaxed in r²SCAN by VASP.", "cubic_cell_side_angstrom": 11.253, "positions_angstrom": {"Fe": [[5.62, 9.0, 4.39], [6.65, 10.65, 8.94], [9.32, 3.92, 3.71], [5.96, 5.37, 0.72], [1.86, 2.43, 5.96], [8.93, 7.77, 6.42], [4.45, 6.06, 4.79], [6.75, 7.15, 5.41], [7.15, 6.78, 10.41], [0.66, 10.62, 7.68], [6.79, 2.22, 4.86], [10.58, 7.56, 4.06], [2.02, 9.16, 6.2], [3.3, 1.35, 10.87], [9.3, 10.51, 7.76], [7.5, 11.04, 3.58], [1.86, 2.03, 1.66], [4.47, 10.27, 11.0], [1.93, 1.22, 8.78], [0.61, 8.42, 10.78], [5.05, 5.48, 7.03], [1.22, 7.0, 2.36], [4.44, 1.75, 5.63], [0.23, 6.93, 6.45], [1.16, 9.27, 3.71], [1.09, 3.42, 8.61], [8.12, 8.63, 9.04], [5.1, 3.63, 3.52], [8.48, 0.16, 10.4], [3.63, 2.77, 8.2], [7.84, 3.95, 7.52], [10.58, 3.13, 1.7], [9.94, 10.37, 3.62], [3.73, 7.77, 3.16], [8.4, 6.29, 3.57], [3.13, 8.25, 10.32], [9.4, 6.08, 7.97], [1.4, 4.45, 1.53], [6.92, 9.51, 11.23], [3.62, 9.44, 8.18], [10.37, 0.87, 0.83], [10.36, 1.5, 9.31], [10.45, 8.35, 8.5], [10.96, 4.49, 10.86], [5.08, 7.77, 0.88], [0.48, 5.82, 8.73], [0.62, 0.14, 5.2], [4.97, 0.29, 3.65], [2.54, 3.87, 10.51], [9.36, 8.9, 11.16], [8.69, 5.03, 0.64]], "Ge": [[2.65, 8.86, 1.37], [5.78, 9.84, 2.11], [9.15, 2.8, 5.83], [0.93, 4.62, 6.42], [10.71, 10.46, 9.9], [1.95, 7.07, 4.82], [3.56, 4.05, 5.72], [1.61, 6.23, 11.15], [6.8, 4.71, 5.1], [2.86, 0.2, 6.64], [2.12, 10.42, 10.05], [8.58, 10.58, 1.46], [5.48, 8.43, 9.5], [8.18, 8.67, 4.04], [1.63, 7.99, 8.33], [0.65, 0.24, 2.69], [10.51, 5.56, 2.29], [9.83, 6.7, 10.36], [11.14, 1.69, 7.06], [10.78, 8.71, 1.83], [3.41, 0.15, 1.76], [7.24, 4.33, 9.9], [9.08, 1.59, 2.94], [8.93, 2.63, 11.08], [5.04, 3.09, 10.2], [8.07, 1.44, 8.29], [5.89, 6.59, 2.97], [6.32, 1.64, 2.27], [3.03, 5.23, 8.38], [0.81, 2.15, 10.84], [9.95, 3.8, 8.66], [8.79, 0.24, 5.58], [3.18, 2.04, 3.67], [4.43, 7.86, 6.43], [9.71, 5.5, 5.54], [7.93, 7.44, 1.35], [0.59, 2.76, 3.86], [7.05, 6.4, 7.91], [3.85, 3.5, 1.35], [5.77, 2.98, 7.25], [7.01, 9.25, 6.87], [7.3, 4.03, 2.38], [4.17, 6.05, 10.54], [3.02, 5.39, 3.0], [6.16, 0.89, 11.07], [6.03, 11.2, 5.71], [3.37, 9.96, 4.31], [10.76, 9.31, 5.94], [4.51, 0.53, 8.71]]}}, "density": {"method": "The volume that VASP's r²SCAN gave after the learned potential's quench.", "known_error": "Against 31 measured amorphous metals it was 3% high on average, and its root-mean-square error in a change was 9%.", "g_per_cm3": 7.47}}